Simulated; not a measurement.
{"material": "amorphous Nb₀.₇Ta₀.₃O₂.₅ on monolayer WS₂", "family": "amorphous insulators on monolayer channels", "design": {"channel": "WS2", "host": "Nb", "guest": "Ta", "share": 0.3, "nitrogen": 0}, "what": "one cell of amorphous Nb₀.₇Ta₀.₃O₂.₅", "formula": "Nb21Ta9O75", "method": "Quenched from the melt with the learned potential PET-MAD, which also gave the vibrations, and relaxed with its cell in r²SCAN (our DFT code). The gap with vibrations is from one snapshot, so its difference from the gap at rest is noisy. A gap is at Γ. It passes over one filled level for every 20 anions, and up to as many empty ones that are spread over fewer than ten atoms. Our DFT code is version 0.2.0, and VASP is version 6.6.1, in our patched build r10. PET-MAD gives forces in two ways, as the gradient of its energy and by a quicker direct prediction, which needn't agree with it. This cell was quenched with the gradient, and the glasses in the method's own check against measurements with the direct forces. The optical permittivity is from r²SCAN in VASP.", "check_against_measurements": {"summary": "This method failed its check, against 20 barriers for holes by photoemission on MoS₂ and WS₂ of one or more layers. A change of insulator was 1.31 eV off (root mean square), where 0.5 was allowed and predicting no change gives 1.28. The values were 1.0 eV off, and the worst, one each of TiO₂ and ZnO, 2.5 eV. Three changes of channel on silica were 0.95 eV off, against 0.57. Six conduction edges by internal photoemission were from 0.4 eV too low to 1.4 eV too high. These figures are from before hydrogen was tethered to the anions in the melt. The channel's gap, which the barrier for electrons subtracts, is unchecked, as are the density, the permittivity and the bonds.", "properties": {}}, "caveats": ["By our own rule, a cell is partly crystallised if its cations' strongest Bragg peak is over half a perfect crystal's. Glassy ones have 0.15 to 0.4 of it, and some lie between.", "The hybrid's gaps of these glasses can miss those of real films by about 2 eV either way. Silica's is 9.9 eV against a measured 8.9 (Afanas'ev and Stesmans, 2000)."], "quench_ps": 13.8, "partly_crystallised": false, "density_g_cm3": 4.571, "optical_permittivity_zz": 3.939, "gap_ev": {"r2scan": 3.654, "hse06": 4.693, "dielectric_dependent_pbe0": 5.493, "dielectric_dependent_pbe0_with_vibrations": 5.117}, "cations": {"Nb": {"anions_around": 5.19, "median_bond_angstrom": 1.929}, "Ta": {"anions_around": 5.444, "median_bond_angstrom": 1.943}}, "largest_force_left_ev_angstrom": 0.044, "structure_from_learned_potential": {"lattice_angstrom": [[12.11, 0.0, 0.0], [0.0, 12.11, 0.0], [0.0, 0.0, 12.11]], "sites_fractional": [["Nb", 0.7147, 0.6672, 0.5869], ["O", 0.8134, 0.0714, 0.2559], ["Nb", 0.3108, 0.5104, 0.5469], ["O", 0.6581, 0.6086, 0.1351], ["Nb", 0.1678, 0.8005, 0.6895], ["O", 0.6683, 0.9009, 0.2363], ["O", 0.2256, 0.8948, 0.2343], ["Ta", 0.4508, 0.5408, 0.8254], ["O", 0.1728, 0.4034, 0.7595], ["O", 0.5155, 0.8841, 0.8508], ["Ta", 0.8218, 0.908, 0.2112], ["O", 0.2834, 0.1409, 0.5994], ["O", 0.9891, 0.9173, 0.2095], ["O", 0.8423, 0.9367, 0.5816], ["O", 0.8396, 0.7112, 0.5212], ["O", 0.1791, 0.3103, 0.0676], ["O", 0.6094, 0.0519, 0.6685], ["Nb", 0.4816, 0.9214, 0.0452], ["O", 0.3051, 0.5788, 0.8548], ["O", 0.4247, 0.6754, 0.2318], ["O", 0.8281, 0.1373, 0.6672], ["Nb", 0.1586, 0.5515, 0.796], ["O", 0.2547, 0.8835, 0.5795], ["Nb", 0.1037, 0.9937, 0.277], ["Nb", 0.5384, 0.2955, 0.9854], ["O", 0.4118, 0.5241, 0.6733], ["Ta", 0.4743, 0.6331, 0.3921], ["O", 0.3789, 0.7701, 0.0553], ["O", 0.1261, 0.7258, 0.8318], ["O", 0.6993, 0.3137, 0.2796], ["O", 0.3482, 0.6644, 0.4725], ["O", 0.5863, 0.7891, 0.0206], ["O", 0.9883, 0.5728, 0.2644], ["O", 0.2148, 0.0513, 0.3905], ["Nb", 0.0877, 0.2063, 0.0439], ["O", 0.5224, 0.7876, 0.3823], ["O", 0.8378, 0.4498, 0.9014], ["Ta", 0.7347, 0.0527, 0.5793], ["Nb", 0.6359, 0.7913, 0.8318], ["O", 0.5973, 0.6247, 0.4978], ["O", 0.5671, 0.6473, 0.8141], ["O", 0.9299, 0.0332, 0.8361], ["Nb", 0.5553, 0.934, 0.3471], ["Nb", 0.9378, 0.8592, 0.4853], ["O", 0.4911, 0.3993, 0.8672], ["Nb", 0.299, 0.0175, 0.5088], ["O", 0.5933, 0.2008, 0.8597], ["O", 0.2654, 0.3638, 0.5782], ["Nb", 0.1017, 0.6188, 0.3617], ["O", 0.0376, 0.2338, 0.8918], ["O", 0.7103, 0.9548, 0.8355], ["O", 0.2549, 0.1928, 0.813], ["O", 0.7707, 0.5419, 0.3007], ["O", 0.7801, 0.7719, 0.8871], ["Ta", 0.6554, 0.4533, 0.2183], ["O", 0.6693, 0.7855, 0.6749], ["O", 0.7555, 0.5449, 0.6742], ["O", 0.1611, 0.5235, 0.4631], ["O", 0.2076, 0.9293, 0.7881], ["O", 0.7987, 0.4534, 0.1142], ["Ta", 0.935, 0.1855, 0.7806], ["O", 0.9786, 0.833, 0.9449], ["O", 0.8291, 0.7509, 0.1827], ["O", 0.1604, 0.0769, 0.9778], ["Ta", 0.2038, 0.2577, 0.6847], ["Nb", 0.7075, 0.1633, 0.3172], ["O", 0.9365, 0.2591, 0.0883], ["O", 0.1019, 0.5497, 0.9379], ["O", 0.5481, 0.5162, 0.3051], ["O", 0.0948, 0.1182, 0.1956], ["O", 0.4134, 0.477, 0.4465], ["Nb", 0.8744, 0.4763, 0.7562], ["O", 0.825, 0.2355, 0.8791], ["Nb", 0.851, 0.9205, 0.912], ["Nb", 0.2834, 0.7653, 0.1764], ["O", 0.8463, 0.8649, 0.3658], ["Nb", 0.5218, 0.6663, 0.0953], ["O", 0.5717, 0.0314, 0.9966], ["Nb", 0.2682, 0.0417, 0.8738], ["O", 0.4691, 0.5758, 0.993], ["O", 0.0247, 0.9695, 0.4214], ["O", 0.6595, 0.9648, 0.4549], ["Ta", 0.0539, 0.6997, 0.9784], ["O", 0.9995, 0.5599, 0.7392], ["O", 0.1587, 0.7387, 0.0836], ["Ta", 0.8229, 0.3243, 0.0107], ["O", 0.4345, 0.9955, 0.4448], ["O", 0.0506, 0.7432, 0.4267], ["O", 0.5752, 0.1008, 0.2949], ["O", 0.8189, 0.9589, 0.0546], ["O", 0.2086, 0.6456, 0.6591], ["O", 0.5585, 0.4052, 0.105], ["O", 0.9062, 0.3416, 0.7061], ["Nb", 0.8531, 0.5987, 0.1828], ["O", 0.4175, 0.0631, 0.8049], ["O", 0.0353, 0.826, 0.6328], ["Nb", 0.5678, 0.0558, 0.8253], ["O", 0.9358, 0.626, 0.043], ["O", 0.3465, 0.9724, 0.9908], ["O", 0.6923, 0.2582, 0.0491], ["O", 0.7335, 0.1683, 0.47], ["O", 0.4281, 0.22, 0.0298], ["O", 0.0645, 0.1996, 0.6714], ["O", 0.2187, 0.6516, 0.2689], ["O", 0.4591, 0.922, 0.1968]]}, "structure_after_r2scan": {"lattice_angstrom": [[12.252, -0.402, -0.239], [-0.402, 11.753, -0.019], [-0.239, -0.019, 12.076]], "sites_fractional": [["Nb", 0.7178, 0.6577, 0.5906], ["O", 0.8077, 0.0696, 0.2642], ["Nb", 0.3115, 0.4819, 0.5274], ["O", 0.6176, 0.589, 0.1357], ["Nb", 0.1587, 0.8418, 0.708], ["O", 0.6561, 0.8935, 0.2232], ["O", 0.2162, 0.9271, 0.2102], ["Ta", 0.4435, 0.5138, 0.8157], ["O", 0.1718, 0.4231, 0.7219], ["O", 0.5109, 0.8739, 0.8519], ["Ta", 0.8089, 0.9034, 0.216], ["O", 0.2937, 0.147, 0.6071], ["O", 0.9809, 0.9285, 0.2119], ["O", 0.8338, 0.9489, 0.5696], ["O", 0.842, 0.7178, 0.5357], ["O", 0.1867, 0.3497, 0.0827], ["O", 0.606, 0.0384, 0.6593], ["Nb", 0.4821, 0.9058, 0.034], ["O", 0.3118, 0.5883, 0.8196], ["O", 0.4145, 0.6434, 0.2315], ["O", 0.8232, 0.1396, 0.6814], ["Nb", 0.1608, 0.5756, 0.7761], ["O", 0.2561, 0.899, 0.5912], ["Nb", 0.1004, 0.0086, 0.2743], ["Nb", 0.5412, 0.2739, 0.9809], ["O", 0.4046, 0.4712, 0.6639], ["Ta", 0.477, 0.6147, 0.3862], ["O", 0.365, 0.7513, 0.0552], ["O", 0.1405, 0.7507, 0.845], ["O", 0.7079, 0.3057, 0.2747], ["O", 0.3784, 0.6419, 0.496], ["O", 0.5667, 0.7639, 0.0126], ["O", 0.0052, 0.5925, 0.2742], ["O", 0.2161, 0.0504, 0.3984], ["Nb", 0.0998, 0.2334, 0.0566], ["O", 0.5196, 0.7794, 0.3731], ["O", 0.8376, 0.453, 0.898], ["Ta", 0.7329, 0.0636, 0.5781], ["Nb", 0.6308, 0.7785, 0.8417], ["O", 0.6049, 0.6196, 0.4898], ["O", 0.5557, 0.625, 0.8096], ["O", 0.9321, 0.0262, 0.8437], ["Nb", 0.544, 0.9331, 0.3392], ["Nb", 0.9366, 0.8704, 0.4915], ["O", 0.5069, 0.3794, 0.8665], ["Nb", 0.3087, 0.0258, 0.5132], ["O", 0.6098, 0.1908, 0.8561], ["O", 0.2375, 0.3374, 0.54], ["Nb", 0.1132, 0.6464, 0.379], ["O", 0.0534, 0.2401, 0.8993], ["O", 0.7097, 0.9396, 0.8384], ["O", 0.2747, 0.226, 0.811], ["O", 0.7771, 0.5439, 0.2958], ["O", 0.7658, 0.7549, 0.9087], ["Ta", 0.6544, 0.4479, 0.2184], ["O", 0.67, 0.7666, 0.6871], ["O", 0.7546, 0.525, 0.6667], ["O", 0.1675, 0.5366, 0.4686], ["O", 0.2057, 0.9764, 0.7998], ["O", 0.7904, 0.463, 0.1097], ["Ta", 0.9456, 0.182, 0.7911], ["O", 0.9728, 0.8193, 0.948], ["O", 0.8231, 0.7446, 0.1674], ["O", 0.1934, 0.113, 0.0019], ["Ta", 0.2017, 0.2633, 0.6788], ["Nb", 0.7026, 0.1552, 0.3229], ["O", 0.9497, 0.2856, 0.0889], ["O", 0.1146, 0.5563, 0.9249], ["O", 0.5597, 0.4914, 0.3213], ["O", 0.0945, 0.1439, 0.2037], ["O", 0.3877, 0.4545, 0.4082], ["Nb", 0.877, 0.4732, 0.7534], ["O", 0.8414, 0.2317, 0.8873], ["Nb", 0.852, 0.9089, 0.9211], ["Nb", 0.2917, 0.7957, 0.1852], ["O", 0.8437, 0.8529, 0.3625], ["Nb", 0.4846, 0.6379, 0.0861], ["O", 0.5749, 0.0231, 0.999], ["Nb", 0.2903, 0.0826, 0.8941], ["O", 0.4309, 0.5351, 0.9845], ["O", 0.0201, 0.981, 0.4201], ["O", 0.6618, 0.9845, 0.433], ["Ta", 0.0662, 0.6961, 0.9826], ["O", 0.9928, 0.5771, 0.7401], ["O", 0.1613, 0.7377, 0.1006], ["Ta", 0.8269, 0.3303, 0.0115], ["O", 0.4359, 0.9901, 0.4375], ["O", 0.0465, 0.7522, 0.4542], ["O", 0.5684, 0.0957, 0.2724], ["O", 0.8218, 0.9583, 0.0578], ["O", 0.1848, 0.6861, 0.6597], ["O", 0.5506, 0.3694, 0.1097], ["O", 0.9252, 0.3396, 0.7131], ["Nb", 0.8695, 0.5996, 0.1853], ["O", 0.4248, 0.0616, 0.7967], ["O", 0.0269, 0.867, 0.6467], ["Nb", 0.5701, 0.0441, 0.815], ["O", 0.954, 0.6106, 0.0509], ["O", 0.3522, 0.9599, 0.9833], ["O", 0.6983, 0.2522, 0.0442], ["O", 0.7316, 0.1884, 0.4778], ["O", 0.417, 0.1867, 0.9892], ["O", 0.0683, 0.1833, 0.6798], ["O", 0.2355, 0.7209, 0.3147], ["O", 0.4355, 0.8993, 0.1944]]}, "run_times": ["r²SCAN and HSE06 on the channel in our DFT code, 2 runs (3 to 12 atoms): 22 to 28 s each on 16 vCPUs (AMD EPYC, Intel Xeon).", "melt and quench of the film with PET-MAD, 16 runs (117 atoms): 843 to 2,628 s each on 4 vCPUs (AMD EPYC, Intel Xeon).", "relaxation of the sheet on the film with PET-MAD and D3, 16 runs (153 atoms): 377 to 620 s each on 4 vCPUs (AMD EPYC).", "r²SCAN+rVV10 relaxation of the stack in our DFT code, 16 runs (153 atoms): 57 to 118 s each on 16 vCPUs (AMD EPYC).", "melt, quench and vibrations of the glass with PET-MAD, on its energy's gradient, 6 runs (105 atoms): 3,371 to 3,501 s each on 4 vCPUs (AMD EPYC).", "r²SCAN relaxation of the glass in our DFT code, 6 runs (105 atoms): 196 to 730 s each on 16 vCPUs (AMD EPYC).", "levels of the glass in our DFT code, once with HSE06 and twice with dielectric-dependent PBE0, 6 runs (105 atoms): 319 to 610 s each on 16 vCPUs (AMD EPYC, Intel Xeon)."]}